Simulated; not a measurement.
{"formula": "BaMg2Ag3", "space_group": "Cmcm", "property": "plasma frequency and Fermi velocity", "method": {"name": "r²SCAN", "program": "The DFT code and BoltzTraP2 26.3.1", "known_error": "In our tests on 28 metals, its plasma frequencies missed the measured ones by 13% in the median and were mostly too high, most of all in the magnets Fe and FeSn, at 1.7 and 2.6 times the measured."}, "notes": ["BoltzTraP2 interpolated the bands from 819 irreducible k-points. The sums over the Fermi surface are at 300 K, without spin–orbit coupling. The plasma frequency is Drude's, unscreened. All electrons are taken to have one mean free path λ, which isn't calculated. Correlations that make electrons heavier are left out."], "values": {"plasma_frequency_eV": 3.68, "rms_fermi_velocity_1e5_m_per_s": 5.3, "resistivity_times_mean_free_path_1e-16_ohm_m2": 20.9, "lowest_plasma_frequency_eV": 3.14, "highest_plasma_frequency_eV": 4.04, "resistivity_times_mean_free_path_along_best_axis_1e-16_ohm_m2": 18.4, "resistivity_times_mean_free_path_along_worst_axis_1e-16_ohm_m2": 28.0}, "structure": {"cell": {"a": 11.247, "b": 9.057, "c": 5.907}, "sites": [["Ba", "4c", 0, 0.1888, 0.25], ["Mg", "8e", 0.2909, 0, 0], ["Ag", "4c", 0, 0.5711, 0.25], ["Ag", "8g", 0.1878, 0.7734, 0.25]], "relaxed_in": "r²SCAN", "starting_structure": "a calculated one from the Alexandria database"}, "ground_state": {"method": "r²SCAN", "program": "dft", "energy_above_hull_meV_per_atom": 24, "magnetic_order": "none"}, "notes_on_the_results": {"notes": ["The plasma frequency is 4.04 eV along b, 3.81 along c and 3.14 along a, with a root mean square of 3.68. On their own k-mesh, these sums have 0.46 states per eV and atom at the Fermi level.", "The resistivity times λ is 18.4 × 10⁻¹⁶ Ω m² along b, 18.6 along c and 28.0 along a, with a harmonic mean of 20.9."]}, "run_times": {"this_property": ["r²SCAN single point with band energies, 7 runs (12 atoms, 180 k-points): from 12 s (bands at 128 k-points) to 45 s (bands at 819 k-points) on 16 vCPUs (AMD EPYC), summing to 2.7 min.", "BoltzTraP2, band interpolation and Boltzmann transport, 4 runs (12 atoms, 6 bands): from 5 s (54 irreducible k-points) to 9 s (819 irreducible k-points) on 4 vCPUs (AMD EPYC), summing to 26 s.", "Together these used 45 vCPU-minutes."]}}